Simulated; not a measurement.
{"step": "SiHCH2CHCH2* → SiCH2CHCH2* + H*", "face": "NiSi₂(111)", "about": "Part of a network of reactions for the thermal atomic layer deposition of NiSi2 on itself. The slab was cut from the crystal at rev-vdW-DF2's lattice (a = 5.437 Å), and is 10.9 Å thick, with its lowest 50% of atoms held and Si outermost. In rev-vdW-DF2 it had the lowest surface energy of 18 endings of 9 low-index faces that aren't polar, each in its smallest cell, at chemical potentials midway between those of the film's equilibria with its two neighbouring solids. In rev-vdW-DF2's tests of this slab with Cl, CO and an adatom, a finer k-mesh than the energies' moved an energy of adsorption by up to 0.02 eV (2.5%), a wider cell (where the site was the same) by 0.009 eV (1.1%), and more held layers by 0.01 eV (1.2%), where the percentages are of those energies' mean size.", "method": "Plane-wave PAW DFT in our DFT code. rev-vdW-DF2 made the structures and vibrations, from starts that learned potentials proposed, and r²SCAN+rVV10, optB88-vdW and RPBE are single points on those structures. optB88-vdW is close kin to rev-vdW-DF2, so their agreement shows little, and RPBE has no dispersion, so it binds large fragments too weakly. A star marks what is adsorbed. Each fragment is alone in its cell on a clean face, where a film that grows is crowded and rough. Energies are electronic, with no zero-point energy unless they say so. The slab is Ni36Si72, with its lowest 54 atoms held, in a cell of 1.15 nm² by 27.5 Å, with a dipole correction. Its k-mesh is 2×2 shifted for structures and 3×3 shifted for energies, which are extrapolated from a Gaussian smearing of 0.2 eV. Each energy had a search for lower electronic states. rev-vdW-DF2's also tested for a magnet, and the other methods have spin only where it found one. Wavenumbers are with the slab held still, so by the reduced mass the stretch of a bond to one of its atoms is too low, by up to about half where that atom is much the lighter. Reactants and products are each at their lowest found, and apart, from runs that aren't among those timed here. Atoms count as bonded within 1.22 times the sum of their covalent radii plus 0.1 Å, and hollows of different stacking aren't told apart.", "search": "The learned potential PET-MAD began 18 scans and 40 guesses with the bonds half made, and refined the lowest, which it also tried at 24 other places. Another learned potential climbed from 32 copies of the lowest tops. DFT tried 3 of the lowest paths, and a lower one may exist. Moves between sites and conformers are taken to be faster than the step. One calculator jumped between all these structures, which is the likely cause of any warning on its trajectory's energy.", "known_errors": ["Against 15 barriers of small molecules on Ru, Rh, Ir and NiAl, derived from measurements (three are those of functionals that match molecular beams, one of them RPBE), the mean absolute error was 0.41 eV (46% of the mean size) in rev-vdW-DF2, 0.50 (55%) in r²SCAN+rVV10, 0.35 (39%) in optB88-vdW and 0.16 (18%) in RPBE. On average rev-vdW-DF2 put the 7 from the gas 0.56 eV (77%) too low, the 5 splittings on the surface 0.29 eV (31%) too low and the 3 recombinations 0.28 eV (22%) too high. In rev-vdW-DF2, 29 differences between them of over 0.2 eV (0.87 on average) were 58% off, and 86% had the right sign. So rev-vdW-DF2 missed our pass mark (0.2 eV and 25%, with differences under 50% off and 85% right in sign). RPBE met it. Trends between faces are barely tested. No measured case had a halogen, a precursor or a large ligand, or was on Mo or a silicide.", "A random 162 steps were searched again on PET-MAD alone, about three times as hard and from another seed. In rev-vdW-DF2 its top was over 0.1 eV lower (about 14% of a typical barrier) in 24, and that much higher in 11. Only 10 of the lower ones were converged saddles that lead to the products, and those were at most 0.5 eV lower.", "As a test of the program alone, VASP made r²SCAN+rVV10 single points on the same structures for 1099 steps of smaller fragments without spin. Its barriers differed from our DFT code's by a mean 0.004 eV (0.6% of their mean size), and by at most 0.03."], "outcome": "The top is a saddle that was converged on DFT's forces, with a negative curvature along its mode. DFT relaxations from its two sides gave the structures before and after it. Those could stop at 0.05 eV/Å, so either may be a shelf and no true minimum.", "top_above_the_reactants_eV": {"rev-vdW-DF2": 0.76, "r²SCAN+rVV10": 0.88, "optB88-vdW": 0.77, "RPBE": 0.75, "range": "0.13 eV, 16% of their mean size (0.12 eV without RPBE)"}, "reaction_energy_eV": {"rev-vdW-DF2": 0.15, "r²SCAN+rVV10": 0.12, "optB88-vdW": 0.12, "RPBE": 0.13, "range": "0.03 eV, 23% of their mean size (0.03 eV without RPBE)", "signs": "agree"}, "rates": {"about": "By transition-state theory, at kT/h over the highest in free energy of the top and the two sides, with no tunnelling, diffusion or count of equivalent paths. Where two fragments meet, a constant is per site, and is to be multiplied by both coverages. The adsorbate's atoms vibrate harmonically on a rigid slab, with imaginary modes and those under 50 cm⁻¹ raised to that, which understates the entropy of what is loosely bound.", "°C": [200, 300, 400], "forward": {"rev-vdW-DF2_zero_point_change_to_the_top_eV": -0.1, "rev-vdW-DF2_prefactor_over_the_top_at_300_°C_per_s": "6.4e+12", "log10_rate_constant_per_s": {"rev-vdW-DF2": [5.7, 7.0, 7.9], "r²SCAN+rVV10": [4.4, 5.9, 7.0], "optB88-vdW": [5.6, 6.9, 7.8], "RPBE": [5.9, 7.1, 8.0], "range": [1.5, 1.2, 1.0], "range_without_RPBE": [1.3, 1.1, 0.9]}}, "backward": {"rev-vdW-DF2_zero_point_change_to_the_top_eV": -0.09, "rev-vdW-DF2_prefactor_over_the_top_at_300_°C_per_s": "7.1e+12", "log10_rate_constant_per_s": {"rev-vdW-DF2": [7.2, 8.2, 9.0], "r²SCAN+rVV10": [5.6, 6.9, 7.8], "optB88-vdW": [6.8, 7.9, 8.7], "RPBE": [7.1, 8.2, 8.9], "range": [1.6, 1.3, 1.2], "range_without_RPBE": [1.6, 1.3, 1.2]}}}, "in_rev-vdW-DF2": {"apart": {"SiHCH2CHCH2*": "C to 1 Si (×2); Si to 1 Ni and 2 Si", "SiCH2CHCH2*": "C to 1 Si (×2); Si to 1 Ni and 2 Si", "H*": "H to 1 Si"}, "along_the_path": {"before": {"eV_against_the_top_on_the_structures_mesh": -0.83, "parting_Si9–H10_Å": 1.5, "bonded": "C to 1 Si (×2); Si to 1 Ni and 2 Si"}, "top": {"eV_against_the_top_on_the_structures_mesh": 0.0, "parting_Si9–H10_Å": 2.0, "bonded": "C to 1 Si (×2); Si to 1 Ni and 2 Si; H to 1 Si"}, "after": {"eV_against_the_top_on_the_structures_mesh": -0.67, "parting_Si9–H10_Å": 3.85, "bonded": "C to 1 Si (×2); Si to 1 Ni and 2 Si; H to 1 Si"}}, "at_the_top": {"bonds_to_the_slab_Å": {"C1–Si(s)": [1.99], "C4–Si(s)": [1.98], "Si9–Si(s)": [2.36, 2.41], "Si9–Ni(s)": [2.4], "H10–Si(s)": [1.79]}, "own_bonds_Å": {"C1–C4": 1.57, "C4–C6": 1.55, "C6–Si9": 1.94}, "bader_charge_e": -1.11, "bader_charges_e": {"C1": -0.58, "C4": -0.53, "C6": -0.62, "Si9": 0.86}, "work_function_eV": {"clean": 4.74, "with_it": 4.34}, "d_band_centre_of_the_bonded_atoms_when_clean_eV": -2.67, "largest_move_of_a_slab_atom_Å": 0.36, "wavenumbers_cm-1": "891i 138 168 198 255 281 301 369 465 557 611 662 712 718 832 911 949 1026 1077 1089 1150 1165 1240 1375 1385 2903 2921 2926 2965 2977", "structure_Å": "C1 0.00 0.00 1.87; H2 0.45 -0.69 2.61; H3 -1.03 0.21 2.22; C4 0.83 1.33 1.86; H5 1.78 1.13 2.40; C6 0.13 2.53 2.55; H7 -0.38 2.21 3.48; H8 0.89 3.28 2.84; Si9 -1.13 3.47 1.41; H10 -2.82 4.52 1.42; Si(s) -0.24 -1.05 0.21; Si(s) 1.46 1.88 0.07; Ni(s) -0.38 3.09 -0.84; Si(s) -2.37 2.00 0.05; Si(s) -0.36 5.34 0.11; Si(s) -3.97 5.23 0.25"}}, "run_times": ["a search for a fragment's poses with the learned potential PET-MAD (118 atoms): 1,022 s on 16 vCPUs (AMD EPYC).", "a search for a step's saddles with the learned potential PET-MAD (118 atoms): 1,424 s on 16 vCPUs (AMD EPYC).", "rev-vdW-DF2 search for a saddle and its ends in our DFT code, with the learned potential PET-MAD choosing the steps, 2 runs (118 atoms): 428 to 903 s each on 16 vCPUs (AMD EPYC, Intel Xeon).", "rev-vdW-DF2 relaxation of a slab in our DFT code (108 atoms): 33 s on 16 vCPUs (AMD EPYC).", "rev-vdW-DF2 single point on a slab in our DFT code, with a search for lower electronic states, 3 runs (108 to 118 atoms): 26 to 332 s each on 16 vCPUs (AMD EPYC).", "r²SCAN+rVV10 single point on a slab in our DFT code, with a search for lower electronic states, 2 runs (108 to 118 atoms): 128 to 276 s each on 16 vCPUs (AMD EPYC).", "optB88-vdW single point on a slab in our DFT code, with a search for lower electronic states, 2 runs (108 to 118 atoms): 47 to 51 s each on 16 vCPUs (AMD EPYC).", "RPBE single point on a slab in our DFT code, with a search for lower electronic states, 2 runs (108 to 118 atoms): 45 to 50 s each on 16 vCPUs (AMD EPYC).", "searches for saddles and their ends with a learned potential, and not DFT (118 atoms): 14 s on one shared H100.", "rev-vdW-DF2 force constants of an adsorbate by finite differences in our DFT code, 2 runs (118 atoms): 756 to 785 s each on 16 vCPUs (AMD EPYC)."]}